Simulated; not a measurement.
{"formula": "Ca5Cu6O12", "space_group": "P2/c", "property": "lattice thermal conductivity", "of": {"temperature_K": 300}, "method": {"name": "harmonic phonons by finite displacements in r²SCAN", "program": "Our DFT code for the forces and phonopy 4.13 for the interpolation, with our own scripts for the force constants and sums", "known_error": "In our tests of r²SCAN, 11 of 136 crystals with a measured structure had an imaginary mode, and in 7 crystals whose lowest mode was at 20i to 73i cm⁻¹, VASP's lay within 9 cm⁻¹ of it."}, "notes": ["Wavevectors q are in the reciprocal axes of the conventional cell.", "The remaining notes are on the crystal's structure and ground state.", "r²SCAN can choose the wrong magnetic order, or give one to a crystal that really has none."], "caution": "Some of these results are doubtful; see the notes after them.", "values": {"conductivity_W_per_m_K": null}, "structure": {"cell": {"a": 5.434, "b": 6.354, "c": 16.799, "beta": 104.76}, "sites": [["Ca", "2e", 0, 0.26, 0.25], ["Ca", "4g", 0.005, 0.2505, 0.452], ["Ca", "4g", 0.0126, 0.2443, 0.8545], ["Cu", "2b", 0.5, 0.5, 0], ["Cu", "2f", 0.5, 0.018, 0.25], ["Cu", "4g", 0.4929, 0.0126, 0.082], ["Cu", "4g", 0.494, 0.4828, 0.6655], ["O", "4g", 0.2485, 0.4407, 0.5649], ["O", "4g", 0.2513, 0.0613, 0.9771], ["O", "4g", 0.2524, 0.0496, 0.1527], ["O", "4g", 0.2637, 0.4568, 0.3929], ["O", "4g", 0.264, 0.4693, 0.7323], ["O", "4g", 0.2704, 0.0038, 0.8117]], "relaxed_in": "r²SCAN", "starting_structure": "a calculated one from the Materials Project"}, "ground_state": {"method": "r²SCAN", "program": "our DFT code", "energy_above_hull_meV_per_atom": 14, "magnetic_order": "antiferromagnetic"}, "notes_on_the_results": {"notes": ["No conductivity was calculated, since the Boltzmann equation needs every phonon to be real.", "With so small a gap the electrons are smeared by 0.15 eV, as a metal's are, which can put some of them across it.", "There are imaginary modes at 8 of the 8 wavevectors that were calculated. The lowest calculated mode is 335i cm⁻¹ at q = (0, 1/2, 0). It has 92% of its kinetic energy on O. O moves furthest. So the crystal, as calculated, would distort at 0 K.", "In a magnet with a gap, an imaginary mode of over half the spectrum's highest frequency may mean that the electrons' calculated state is itself unstable, or nearly so, to another order of charges or orbitals. Its size may then be far off, and it needn't show that the real crystal distorts.", "The remaining notes are on the crystal's structure and ground state.", "Without a U, the gap in r²SCAN of a compound with moments on an open d shell can be several times too narrow."]}, "run_times": {"this_property": ["Our DFT code, r²SCAN single point, 146 runs (spin-polarised): from 3.8 min (92 atoms, 48 k-points) to 22 min (184 atoms, 24 k-points) on 16 vCPUs, summing to 19 h.", "Our DFT code, r²SCAN single point, 178 runs (184 atoms, 24 k-points, spin-polarised): 6.7 to 13 min each on 32 vCPUs, summing to 29 h.", "phonopy, phonon spectrum and thermal properties from given force constants (46 atoms): 4 s on 4 vCPUs (AMD EPYC).", "phonopy, phonon density of states from given force constants (46 atoms): 2 s on 4 vCPUs (AMD EPYC).", "Together these used 1249 vCPU-hours."]}}